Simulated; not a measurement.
{"formula": "RbCdIn6", "space_group": "P4/mmm", "property": "optical response and colour of a metal", "method": {"name": "r²SCAN", "program": "dft", "known_error": "In our tests on 21 metals, its reflectance near 633 nm missed the measured one by 4 percentage points in the median, but by 19 to 28 in copper, TiN and AuAl₂, and in an earlier test by 38 in VN."}, "notes": ["The spectrum is that of independent particles, without local fields or spin–orbit coupling. The free electrons' damping isn't calculated, but taken as 0.1 eV. The transitions between bands are smeared by 0.1 eV, and their lifetimes, which would smooth peaks and dips, are left out.", "A reflectance is a flat surface's at normal incidence, and the colour is that of its mirror reflection in daylight. They and ε are means over polarisations. The film is free-standing and has that mean ε, and the sunlight is AM1.5G. The sphere is far smaller than the wavelength, and a value for a range is a mean over photon energy. The dip is the lowest clear local minimum from 390 to 750 nm, and its place is only rough.", "The lowest plasmon is taken as the first energy at which ε₁ rises through zero with an ε₂ under 2, or under 5 if that zero is sharp. The strongest peak of energy loss can lie far higher. Over 8 eV ε₁ often grazes zero, so the plasmon can be many eV wide, and another zero could have counted. Its energy hasn't been tested against measurement."], "structure": {"cell": {"a": 5.134, "c": 9.048}, "sites": [["Rb", "1a", 0, 0, 0], ["Cd", "1b", 0, 0, 0.5], ["In", "2h", 0.5, 0.5, 0.1594], ["In", "4i", 0, 0.5, 0.3284]], "relaxed_in": "r²SCAN", "starting_structure": "a calculated one from the Alexandria database"}, "values": {"unscreened_plasma_energy_of_free_electrons_eV": 3.9, "least_unscreened_plasma_energy_over_polarisations_eV": 2.42, "polarisation_of_plasmon_and_onset": "across c", "lowest_plasmon_eV": 10.11, "interband_onset_eV": null, "reflectance_percent": {"450 nm": 64, "550 nm": 65, "633 nm": 67, "650 nm": 67}, "permittivity_at_633_nm": {"ε1": -6.9, "ε2": 18}, "dip_in_reflectance": {"wavelength_nm": 480, "reflectance_percent": 62}, "interband_ε2": {"0.5 eV": 110, "0.75 eV": 70, "1 eV": 41, "1.25 eV": 30, "1.5 eV": 27, "2 eV": 18, "3 eV": 12, "5 eV": 2.6}, "plasmonic_quality_−ε1/ε2_at_633_nm": 0.38, "colour_CIELAB": {"L*": 85, "a*": 1, "b*": 1, "C*": 2}, "sunlight_absorbed_by_an_opaque_piece_percent": 31, "daylight_through_a_10_nm_film_percent": 23, "width_of_hyperbolic_range_eV": 0.0, "absorption_of_a_small_sphere_in_water_um2_per_um3": {"400 to 700 nm": 15, "700 to 1350 nm": 3.4}, "mean_interband_ε2_from_800_to_2500_nm": 52}, "ground_state": {"method": "r²SCAN", "program": "dft", "energy_above_hull_meV_per_atom": 1, "magnetic_order": "none"}, "notes_on_the_results": {"notes": ["The free electrons' plasma energy is 3.90 eV (4.5 across c and 2.4 along c). The plasmon is given for light polarised across c, where the crystal conducts best. With the transitions between bands, the lowest plasmon lies at 10.11 eV, where that polarisation's ε₁ rises through zero and ε₂, with the free electrons' part, is 0.31.", "For light polarised across c, the ε₂ of the transitions between bands is already over 1 at 0.3 eV, the lowest energy that is looked at, so no onset is given. A clear window, in which it stays under 1 just above the plasmon, is looked for only where the plasmon lies under 5 eV.", "At 633 nm, by axis, ε is −14 + 13i across c and 7.4 + 27i along c. Depending on the polarisation, it reflects 72% across c and 55% along c, a contrast of 17 points.", "The absorption of a small sphere of it in water has no strong, clear peak between 0.5 and 5 eV, but rises to 165 μm² per μm³ by 5 eV. The sphere's plasmon needs ε₁ near −3.5 and a small ε₂.", "From 0.41 eV to 2.21 eV, ε₁ is negative for one polarisation and positive for another. But to count as hyperbolic it has to be larger in size than ε₂ in both, and no such range is 0.05 eV wide. Within that stretch it comes nearest at 0.68 eV, where ε is −72 + 113i across c and 20 + 35i along c."]}, "run_times": {"this_property": ["r²SCAN single point with independent-particle optics (8 atoms, 294 k-points, 147-point k-mesh for the optics, 119 bands, k·p interpolation between the k-points): 90 s on 4 vCPUs (Intel Xeon)."]}}